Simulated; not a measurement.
{"material": "amorphous Sc₀.₅Si₀.₅O₁.₀₇N₀.₄₆ on AlGaAs₂", "family": "amorphous insulators on silicon, germanium and other cubic channels", "design": {"channel": "AlGaAs2", "host": "Sc", "guest": "Si", "share": 0.5, "nitrogen": 0.3}, "what": "one periodic stack of amorphous Sc₀.₅Si₀.₅O₁.₀₇N₀.₄₆ and AlGaAs₂(001), with two interfaces", "formula": "Al24Ga24Sc29As40N29O70Si29", "method": "A stack is periodic, with two abrupt interfaces on AlGaAs₂(001), and has no native oxide, interlayer, hydrogen or fixed charge. Both of the channel's faces end in Al and Ga. The insulator has just enough extra anions to take the electrons of the faces' cut bonds. The channel is an unstrained, ordered cell of eight atoms, and not a random alloy. The insulator was melted and quenched between the faces by the learned potential PET-MAD, with every mass set to 25 u, under restraints that keep the channel whole, its back bonds free of anions, the anions apart and the film unpolarised. Then r²SCAN relaxed it for up to about eight steps at one k-point, with the channel's inner planes held, and lined up the two sides by the potentials at their atoms. The insulator's edges are medians over 6 cells of the glass alone, which PET-MAD quenched and r²SCAN relaxed. They are from PBE0 with 1/ε∞ of exact exchange, in one snapshot of PET-MAD's zero-point and 300 K vibrations. The channel's edges are HSE06's at r²SCAN's lattice, with the valence edge raised as spin–orbit coupling raises r²SCAN's. The code is our DFT code, but for the channel's lattice and spin–orbit shift and the glass's ε∞, which are VASP's.", "check_against_measurements": {"summary": "This method failed its check, against internal photoemission from one group on 12 channels and photoemission from seven groups on silicon. Between channels, a change in the insulator's conduction edge over the channel's valence edge was 0.68 eV off (root mean square), where 0.5 was allowed and predicting no change gives 0.70. A change of insulator was 0.69 eV off for electrons, against 0.64, and 0.87 for holes, against 0.92. Without silica, both were about twice as far off as predicting no change. Against internal photoemission, the conduction edges of insulators other than silica lay 0.5 eV too low on silicon, on average, and 0.5 eV too high on germanium. Barriers for holes were 0.7 eV too high on average, and Al₂O₃'s and HfO₂'s on silicon 0.9 to 2.3 eV too high. Nine of the alloy channels weren't compared, SiGe among them. The channel's gap, which the barrier for electrons subtracts, is unchecked, as are the density, the permittivity and the bonds.", "properties": {}}, "caveats": ["The potential feels no long-range field, and it sets where the ions near the interface end up, and so the interface's dipole. Melting eight pairs again in r²SCAN moved their mean barriers by up to 0.7 eV, and the standard errors leave that out.", "A stack has a gap if r²SCAN gives it over 0.3 eV at its one k-point. The others are averaged in, and the mean is unsound if they are the majority.", "By our own rule, a cell is partly crystallised if its cations' strongest Bragg peak is over half a perfect crystal's. Glassy ones have 0.15 to 0.4 of it, and some lie between.", "The hybrid's gaps of these glasses can miss those of real films by about 2 eV either way. Silica's is 9.9 eV against a measured 8.9 (Afanas'ev and Stesmans, 2000)."], "this_stack": {"electron_barrier_ev": 1.759, "hole_barrier_ev": 2.126, "r2scan_gap_at_one_k_point_ev": 1.327}, "mean_of_all_stacks": {"electron_barrier_ev": 1.538, "hole_barrier_ev": 2.348, "percent_with_a_gap": 100.0}, "partly_crystallised": false, "strongest_bragg_peak_of_the_cations": 0.15, "mean_atom_of_the_channel_faces": {"bonds_to_insulator_anions": 1.812, "bonds_to_insulator_cations": 0.312, "bonds_along_the_face": 0.0, "share_with_under_four_bonds": 0.062}, "largest_force_left_ev_angstrom": 0.838, "quench_ps": 13.8, "structure_from_learned_potential": {"lattice_angstrom": [[11.347, 0.0, 0.0], [0.0, 11.347, 0.0], [0.0, 0.0, 32.545]], "sites_fractional": [["Al", 0.9764, 0.9736, 0.4384], ["Ga", 0.2748, 0.2798, 0.4169], ["Al", 0.0155, 0.5291, 0.4495], ["Ga", 0.2652, 0.7698, 0.4287], ["Al", 0.5128, 0.0241, 0.4384], ["Ga", 0.7351, 0.2275, 0.449], ["Al", 0.4829, 0.458, 0.4414], ["Ga", 0.7752, 0.7587, 0.4272], ["As", 0.1128, 0.3928, 0.3948], ["As", 0.3784, 0.117, 0.3894], ["As", 0.1215, 0.8804, 0.3909], ["As", 0.3869, 0.6214, 0.3953], ["As", 0.6351, 0.3696, 0.3976], ["As", 0.8806, 0.1321, 0.3991], ["As", 0.6221, 0.8793, 0.3928], ["As", 0.8951, 0.6203, 0.3915], ["Al", 0.9986, 0.2536, 0.351], ["Ga", 0.2494, 0.9991, 0.3465], ["Al", 0.0033, 0.7501, 0.3469], ["Ga", 0.2525, 0.507, 0.3496], ["Al", 0.509, 0.2533, 0.3496], ["Ga", 0.7528, 0.0048, 0.3511], ["Al", 0.5017, 0.7507, 0.3493], ["Ga", 0.7534, 0.4977, 0.3515], ["As", 0.1246, 0.125, 0.3051], ["As", 0.3754, 0.375, 0.3051], ["As", 0.1246, 0.625, 0.3051], ["As", 0.3754, 0.875, 0.3051], ["As", 0.6246, 0.125, 0.3051], ["As", 0.8754, 0.375, 0.3051], ["As", 0.6246, 0.625, 0.3051], ["As", 0.8754, 0.875, 0.3051], ["Al", 0.0, 0.0, 0.2615], ["Ga", 0.25, 0.25, 0.2615], ["Al", 0.0, 0.5, 0.2615], ["Ga", 0.25, 0.75, 0.2615], ["Al", 0.5, 0.0, 0.2615], ["Ga", 0.75, 0.25, 0.2615], ["Al", 0.5, 0.5, 0.2615], ["Ga", 0.75, 0.75, 0.2615], ["As", 0.1246, 0.375, 0.2179], ["As", 0.3754, 0.125, 0.2179], ["As", 0.1246, 0.875, 0.2179], ["As", 0.3754, 0.625, 0.2179], ["As", 0.6246, 0.375, 0.2179], ["As", 0.8754, 0.125, 0.2179], ["As", 0.6246, 0.875, 0.2179], ["As", 0.8754, 0.625, 0.2179], ["Al", 0.0, 0.25, 0.1743], ["Ga", 0.25, 0.0, 0.1743], ["Al", 0.0, 0.75, 0.1743], ["Ga", 0.25, 0.5, 0.1743], ["Al", 0.5, 0.25, 0.1743], ["Ga", 0.75, 0.0, 0.1743], ["Al", 0.5, 0.75, 0.1743], ["Ga", 0.75, 0.5, 0.1743], ["As", 0.1246, 0.125, 0.1307], ["As", 0.3754, 0.375, 0.1307], ["As", 0.1246, 0.625, 0.1307], ["As", 0.3754, 0.875, 0.1307], ["As", 0.6246, 0.125, 0.1307], ["As", 0.8754, 0.375, 0.1307], ["As", 0.6246, 0.625, 0.1307], ["As", 0.8754, 0.875, 0.1307], ["Al", 0.9943, 0.0036, 0.0871], ["Ga", 0.2475, 0.2508, 0.0893], ["Al", 0.9912, 0.5055, 0.0848], ["Ga", 0.2483, 0.7479, 0.0865], ["Al", 0.5004, 0.0052, 0.0856], ["Ga", 0.7432, 0.2585, 0.0829], ["Al", 0.4973, 0.507, 0.0831], ["Ga", 0.7404, 0.7581, 0.0872], ["As", 0.1073, 0.3544, 0.0468], ["As", 0.3767, 0.1389, 0.0458], ["As", 0.1212, 0.8758, 0.0472], ["As", 0.3674, 0.6325, 0.0382], ["As", 0.6235, 0.3912, 0.0365], ["As", 0.8683, 0.1239, 0.0419], ["As", 0.6191, 0.8778, 0.0403], ["As", 0.8672, 0.6471, 0.0436], ["Al", 0.0316, 0.1922, 0.997], ["Ga", 0.255, 0.9987, 0.0077], ["Al", 0.9758, 0.7918, 0.999], ["Ga", 0.2346, 0.4788, 0.007], ["Al", 0.4635, 0.2866, 0.9969], ["Ga", 0.7632, 0.9867, 0.9945], ["Al", 0.4662, 0.7974, 0.9916], ["Ga", 0.7467, 0.5403, 0.9915], ["Sc", 0.9521, 0.839, 0.51], ["N", 0.3594, 0.6589, 0.8257], ["Si", 0.1714, 0.7688, 0.7257], ["Si", 0.2236, 0.7286, 0.8154], ["O", 0.7673, 0.7196, 0.9152], ["Sc", 0.9709, 0.4927, 0.8395], ["Si", 0.6078, 0.6544, 0.6422], ["O", 0.6628, 0.0509, 0.5454], ["N", 0.6638, 0.7929, 0.534], ["Sc", 0.2164, 0.0142, 0.7859], ["Si", 0.786, 0.6199, 0.7952], ["Sc", 0.5555, 0.4282, 0.7554], ["Sc", 0.1516, 0.7409, 0.8997], ["N", 0.1293, 0.476, 0.9613], ["Sc", 0.7072, 0.2816, 0.8458], ["N", 0.9131, 0.0278, 0.758], ["O", 0.6964, 0.1476, 0.6816], ["O", 0.4173, 0.0211, 0.6722], ["O", 0.4503, 0.5764, 0.7432], ["Si", 0.7357, 0.6678, 0.5153], ["N", 0.1375, 0.9147, 0.7326], ["O", 0.1141, 0.6285, 0.4748], ["O", 0.4272, 0.4321, 0.5613], ["O", 0.5226, 0.2048, 0.9584], ["Si", 0.3623, 0.9003, 0.5117], ["Sc", 0.8837, 0.7026, 0.703], ["N", 0.0476, 0.1241, 0.5499], ["Si", 0.5341, 0.766, 0.5612], ["Sc", 0.0408, 0.2565, 0.6844], ["N", 0.0212, 0.3714, 0.5648], ["N", 0.1631, 0.3468, 0.7263], ["O", 0.4851, 0.6411, 0.547], ["N", 0.3573, 0.9063, 0.9749], ["O", 0.3054, 0.7492, 0.7057], ["O", 0.2204, 0.8711, 0.8207], ["O", 0.3909, 0.1793, 0.8402], ["N", 0.4234, 0.8655, 0.5579], ["N", 0.0892, 0.4166, 0.6477], ["N", 0.1282, 0.1755, 0.7914], ["Sc", 0.7242, 0.9131, 0.5872], ["O", 0.4656, 0.3096, 0.7243], ["Sc", 0.7028, 0.9384, 0.4936], ["O", 0.9227, 0.4505, 0.4802], ["Si", 0.8478, 0.4194, 0.7425], ["Si", 0.233, 0.6567, 0.5025], ["O", 0.9623, 0.5847, 0.9025], ["Si", 0.9963, 0.9754, 0.719], ["Si", 0.6509, 0.6465, 0.9339], ["O", 0.351, 0.3801, 0.9785], ["Sc", 0.8521, 0.1237, 0.5517], ["Sc", 0.2346, 0.5021, 0.8408], ["Si", 0.3863, 0.6301, 0.7016], ["O", 0.0616, 0.9749, 0.4858], ["Sc", 0.9641, 0.9592, 0.6332], ["N", 0.8456, 0.4826, 0.7896], ["O", 0.8745, 0.2802, 0.6582], ["O", 0.4995, 0.6669, 0.6746], ["Si", 0.4079, 0.3181, 0.8306], ["O", 0.072, 0.6919, 0.7008], ["O", 0.8572, 0.8253, 0.61], ["O", 0.2129, 0.6673, 0.552], ["O", 0.8925, 0.4884, 0.9711], ["O", 0.8686, 0.3507, 0.8653], ["O", 0.4657, 0.9364, 0.479], ["N", 0.8239, 0.0727, 0.6128], ["Sc", 0.2287, 0.0161, 0.6835], ["Sc", 0.5176, 0.1513, 0.6935], ["Sc", 0.7657, 0.439, 0.6559], ["O", 0.3054, 0.3568, 0.7967], ["Si", 0.8865, 0.7074, 0.8877], ["Si", 0.6119, 0.1632, 0.5168], ["O", 0.3223, 0.5476, 0.4987], ["O", 0.7817, 0.1868, 0.804], ["N", 0.4445, 0.0238, 0.9053], ["O", 0.9071, 0.9146, 0.9746], ["Sc", 0.7745, 0.1347, 0.7449], ["O", 0.7309, 0.5506, 0.545], ["O", 0.1343, 0.0841, 0.982], ["O", 0.6429, 0.6106, 0.7974], ["O", 0.9756, 0.8175, 0.8925], ["Sc", 0.1086, 0.5089, 0.6986], ["N", 0.031, 0.633, 0.5999], ["Sc", 0.5334, 0.3617, 0.5993], ["O", 0.8251, 0.7069, 0.758], ["O", 0.0404, 0.6946, 0.9632], ["Si", 0.1087, 0.2542, 0.5621], ["O", 0.5121, 0.9981, 0.821], ["O", 0.2995, 0.5273, 0.6854], ["Si", 0.0218, 0.4715, 0.6063], ["Sc", 0.8469, 0.6568, 0.5924], ["Si", 0.1249, 0.0028, 0.5313], ["N", 0.4799, 0.1987, 0.5347], ["N", 0.6091, 0.1601, 0.8798], ["N", 0.2531, 0.2429, 0.5726], ["O", 0.7138, 0.6578, 0.4671], ["O", 0.275, 0.5807, 0.9048], ["N", 0.5889, 0.7754, 0.611], ["Si", 0.1093, 0.7348, 0.5753], ["O", 0.9112, 0.5049, 0.7064], ["N", 0.6268, 0.1051, 0.4665], ["Sc", 0.996, 0.2696, 0.8953], ["Sc", 0.0246, 0.0088, 0.9258], ["N", 0.1257, 0.6514, 0.8452], ["Si", 0.0064, 0.554, 0.9525], ["O", 0.6727, 0.0278, 0.9502], ["Si", 0.5696, 0.1034, 0.9282], ["O", 0.8476, 0.955, 0.5356], ["Sc", 0.3924, 0.9149, 0.6212], ["O", 0.5919, 0.0764, 0.7475], ["O", 0.3385, 0.8005, 0.8993], ["O", 0.2271, 0.9055, 0.6382], ["Si", 0.1662, 0.3149, 0.7777], ["Si", 0.4894, 0.0868, 0.8593], ["O", 0.5383, 0.4891, 0.4892], ["Sc", 0.4251, 0.6519, 0.8871], ["O", 0.366, 0.042, 0.757], ["O", 0.3749, 0.4009, 0.8693], ["N", 0.2817, 0.7912, 0.4861], ["O", 0.6069, 0.5125, 0.6286], ["N", 0.0832, 0.8731, 0.5602], ["O", 0.1256, 0.385, 0.8805], ["O", 0.5442, 0.7331, 0.9506], ["O", 0.3777, 0.3521, 0.4475], ["O", 0.873, 0.4843, 0.6099], ["O", 0.8998, 0.2855, 0.739], ["Sc", 0.4957, 0.6998, 0.7865], ["Si", 0.3354, 0.9276, 0.9233], ["O", 0.8781, 0.6929, 0.5287], ["O", 0.5419, 0.3479, 0.8126], ["Si", 0.496, 0.9909, 0.7708], ["O", 0.5098, 0.8529, 0.7613], ["O", 0.9218, 0.8765, 0.69], ["O", 0.3707, 0.0834, 0.5976], ["O", 0.709, 0.4158, 0.7225], ["O", 0.7479, 0.6485, 0.6601], ["O", 0.0975, 0.4255, 0.8019], ["O", 0.5851, 0.5784, 0.8971], ["O", 0.9702, 0.1909, 0.9478], ["N", 0.8546, 0.8793, 0.4576], ["O", 0.9958, 0.1041, 0.872], ["Sc", 0.3207, 0.3491, 0.6905], ["Sc", 0.8431, 0.4114, 0.529], ["Si", 0.3532, 0.139, 0.5487], ["N", 0.2742, 0.0272, 0.5232], ["Si", 0.3186, 0.2071, 0.6202], ["Si", 0.4449, 0.5211, 0.5246], ["O", 0.8505, 0.6594, 0.8405], ["O", 0.2273, 0.194, 0.6591], ["O", 0.1862, 0.6945, 0.7678], ["N", 0.4301, 0.2815, 0.6419], ["Sc", 0.2579, 0.4151, 0.9236], ["N", 0.7461, 0.2523, 0.513], ["Sc", 0.9593, 0.1288, 0.8091], ["N", 0.0386, 0.0691, 0.6798], ["O", 0.6949, 0.2902, 0.6169], ["O", 0.1879, 0.9444, 0.9159], ["Si", 0.7742, 0.1889, 0.6412]]}, "structure_after_r2scan": {"lattice_angstrom": [[11.347, 0.0, 0.0], [0.0, 11.347, 0.0], [0.0, 0.0, 32.545]], "sites_fractional": [["Al", 0.9788, 0.9695, 0.4391], ["Ga", 0.2721, 0.2716, 0.4163], ["Al", 0.0196, 0.5233, 0.4476], ["Ga", 0.2593, 0.7607, 0.431], ["Al", 0.5115, 0.0178, 0.4408], ["Ga", 0.7326, 0.2247, 0.4499], ["Al", 0.482, 0.4539, 0.4403], ["Ga", 0.7743, 0.7559, 0.4279], ["As", 0.1131, 0.387, 0.3939], ["As", 0.3793, 0.1106, 0.3901], ["As", 0.1223, 0.8767, 0.3917], ["As", 0.3849, 0.6189, 0.3958], ["As", 0.6362, 0.3657, 0.3974], ["As", 0.8804, 0.1294, 0.4006], ["As", 0.621, 0.8762, 0.394], ["As", 0.8943, 0.6187, 0.3917], ["Al", 0.9962, 0.2505, 0.3509], ["Ga", 0.2479, 0.9966, 0.3468], ["Al", 0.0024, 0.7489, 0.3473], ["Ga", 0.2526, 0.5056, 0.3497], ["Al", 0.5076, 0.2514, 0.3501], ["Ga", 0.7513, 0.0031, 0.352], ["Al", 0.4998, 0.7491, 0.3498], ["Ga", 0.7532, 0.4967, 0.3515], ["As", 0.1246, 0.125, 0.3051], ["As", 0.3754, 0.375, 0.3051], ["As", 0.1246, 0.625, 0.3051], ["As", 0.3754, 0.875, 0.3051], ["As", 0.6246, 0.125, 0.3051], ["As", 0.8754, 0.375, 0.3051], ["As", 0.6246, 0.625, 0.3051], ["As", 0.8754, 0.875, 0.3051], ["Al", 0.0, 0.0, 0.2615], ["Ga", 0.25, 0.25, 0.2615], ["Al", 0.0, 0.5, 0.2615], ["Ga", 0.25, 0.75, 0.2615], ["Al", 0.5, 0.0, 0.2615], ["Ga", 0.75, 0.25, 0.2615], ["Al", 0.5, 0.5, 0.2615], ["Ga", 0.75, 0.75, 0.2615], ["As", 0.1246, 0.375, 0.2179], ["As", 0.3754, 0.125, 0.2179], ["As", 0.1246, 0.875, 0.2179], ["As", 0.3754, 0.625, 0.2179], ["As", 0.6246, 0.375, 0.2179], ["As", 0.8754, 0.125, 0.2179], ["As", 0.6246, 0.875, 0.2179], ["As", 0.8754, 0.625, 0.2179], ["Al", 0.0, 0.25, 0.1743], ["Ga", 0.25, 0.0, 0.1743], ["Al", 0.0, 0.75, 0.1743], ["Ga", 0.25, 0.5, 0.1743], ["Al", 0.5, 0.25, 0.1743], ["Ga", 0.75, 0.0, 0.1743], ["Al", 0.5, 0.75, 0.1743], ["Ga", 0.75, 0.5, 0.1743], ["As", 0.1246, 0.125, 0.1307], ["As", 0.3754, 0.375, 0.1307], ["As", 0.1246, 0.625, 0.1307], ["As", 0.3754, 0.875, 0.1307], ["As", 0.6246, 0.125, 0.1307], ["As", 0.8754, 0.375, 0.1307], ["As", 0.6246, 0.625, 0.1307], ["As", 0.8754, 0.875, 0.1307], ["Al", 0.9962, 0.9987, 0.0866], ["Ga", 0.257, 0.2436, 0.0886], ["Al", 0.9911, 0.5054, 0.0828], ["Ga", 0.2476, 0.7489, 0.0875], ["Al", 0.5049, 0.0001, 0.0867], ["Ga", 0.7498, 0.2509, 0.0842], ["Al", 0.5053, 0.499, 0.0847], ["Ga", 0.7404, 0.758, 0.0882], ["As", 0.0858, 0.3654, 0.0295], ["As", 0.384, 0.1317, 0.0459], ["As", 0.1213, 0.8719, 0.0453], ["As", 0.3793, 0.6338, 0.042], ["As", 0.6271, 0.3761, 0.038], ["As", 0.8686, 0.1133, 0.0402], ["As", 0.6196, 0.8727, 0.0402], ["As", 0.8624, 0.6425, 0.0443], ["Al", 0.0277, 0.163, 0.9921], ["Ga", 0.2591, 0.9968, 0.008], ["Al", 0.9758, 0.778, 0.9996], ["Ga", 0.2683, 0.4818, 0.0095], ["Al", 0.4729, 0.2704, 0.9968], ["Ga", 0.7631, 0.9733, 0.993], ["Al", 0.4687, 0.7906, 0.9924], ["Ga", 0.743, 0.5223, 0.9965], ["Sc", 0.9524, 0.8334, 0.5101], ["N", 0.36, 0.6272, 0.8321], ["Si", 0.1693, 0.7475, 0.7305], ["Si", 0.227, 0.7005, 0.8203], ["O", 0.7644, 0.6887, 0.9195], ["Sc", 0.9615, 0.4599, 0.843], ["Si", 0.61, 0.6306, 0.6442], ["O", 0.6689, 0.0483, 0.5466], ["N", 0.6673, 0.7908, 0.5329], ["Sc", 0.2075, 0.9884, 0.7914], ["Si", 0.7822, 0.5932, 0.7991], ["Sc", 0.5526, 0.4046, 0.758], ["Sc", 0.1457, 0.7075, 0.9039], ["N", 0.1303, 0.4475, 0.9755], ["Sc", 0.6956, 0.2529, 0.8463], ["N", 0.8992, 0.0065, 0.7593], ["O", 0.6873, 0.1229, 0.6816], ["O", 0.4065, 0.9999, 0.6727], ["O", 0.4523, 0.5587, 0.7428], ["Si", 0.7396, 0.6637, 0.5157], ["N", 0.1283, 0.8915, 0.7379], ["O", 0.1264, 0.6223, 0.4695], ["O", 0.4365, 0.4308, 0.5635], ["O", 0.5136, 0.1837, 0.9564], ["Si", 0.3672, 0.8884, 0.5149], ["Sc", 0.8801, 0.6814, 0.7079], ["N", 0.0494, 0.1113, 0.5512], ["Si", 0.5428, 0.7534, 0.5617], ["Sc", 0.0338, 0.2376, 0.6887], ["N", 0.0145, 0.3563, 0.566], ["N", 0.1601, 0.3322, 0.729], ["O", 0.4909, 0.6377, 0.5408], ["N", 0.3556, 0.8946, 0.9765], ["O", 0.2982, 0.7316, 0.7059], ["O", 0.2235, 0.8429, 0.8259], ["O", 0.3806, 0.1479, 0.838], ["N", 0.4286, 0.8523, 0.5619], ["N", 0.0805, 0.397, 0.6494], ["N", 0.1251, 0.1526, 0.7907], ["Sc", 0.7359, 0.9017, 0.5882], ["O", 0.4627, 0.2875, 0.7266], ["Sc", 0.7061, 0.9366, 0.4948], ["O", 0.9299, 0.4489, 0.4807], ["Si", 0.846, 0.393, 0.7462], ["Si", 0.2374, 0.6446, 0.5021], ["O", 0.9664, 0.5565, 0.9085], ["Si", 0.9893, 0.9526, 0.7226], ["Si", 0.6461, 0.6211, 0.9394], ["O", 0.3641, 0.3725, 0.9807], ["Sc", 0.8539, 0.1189, 0.5548], ["Sc", 0.228, 0.471, 0.8466], ["Si", 0.3842, 0.615, 0.702], ["O", 0.0655, 0.9672, 0.4864], ["Sc", 0.9808, 0.9391, 0.6363], ["N", 0.8424, 0.4574, 0.7931], ["O", 0.866, 0.2602, 0.6637], ["O", 0.4913, 0.6535, 0.6719], ["Si", 0.4008, 0.2885, 0.8329], ["O", 0.0672, 0.6688, 0.7077], ["O", 0.868, 0.8129, 0.6106], ["O", 0.2013, 0.6451, 0.5504], ["O", 0.8878, 0.4622, 0.975], ["O", 0.8662, 0.3119, 0.8641], ["O", 0.4688, 0.9303, 0.4821], ["N", 0.8321, 0.0563, 0.6152], ["Sc", 0.2222, 0.0025, 0.6908], ["Sc", 0.5094, 0.1315, 0.6926], ["Sc", 0.7653, 0.4189, 0.6591], ["O", 0.3008, 0.3358, 0.7997], ["Si", 0.8821, 0.6732, 0.8923], ["Si", 0.614, 0.1595, 0.5186], ["O", 0.3264, 0.5351, 0.4987], ["O", 0.7585, 0.1664, 0.8013], ["N", 0.4322, 0.996, 0.9046], ["O", 0.9039, 0.8937, 0.9723], ["Sc", 0.7545, 0.1023, 0.7445], ["O", 0.733, 0.5457, 0.5452], ["O", 0.1646, 0.106, 0.9825], ["O", 0.639, 0.5827, 0.8005], ["O", 0.9681, 0.7867, 0.8946], ["Sc", 0.106, 0.4904, 0.6998], ["N", 0.0256, 0.6157, 0.6012], ["Sc", 0.5332, 0.3406, 0.5996], ["O", 0.8229, 0.6847, 0.7638], ["O", 0.0428, 0.6682, 0.9677], ["Si", 0.1064, 0.2421, 0.5644], ["O", 0.4994, 0.9658, 0.8199], ["O", 0.2975, 0.51, 0.6868], ["Si", 0.0152, 0.4564, 0.608], ["Sc", 0.8375, 0.6446, 0.595], ["Si", 0.1273, 0.9904, 0.5325], ["N", 0.4825, 0.1925, 0.5393], ["N", 0.5959, 0.1301, 0.8783], ["N", 0.2518, 0.233, 0.5748], ["O", 0.7198, 0.6507, 0.4676], ["O", 0.266, 0.5418, 0.9116], ["N", 0.616, 0.7388, 0.6083], ["Si", 0.1008, 0.7156, 0.5744], ["O", 0.9075, 0.4804, 0.7105], ["N", 0.6238, 0.1032, 0.4679], ["Sc", 0.9924, 0.2255, 0.8932], ["Sc", 0.0015, 0.9633, 0.9161], ["N", 0.1255, 0.6232, 0.8488], ["Si", 0.0038, 0.5281, 0.96], ["O", 0.6645, 0.0057, 0.9493], ["Si", 0.5581, 0.0777, 0.9272], ["O", 0.8512, 0.9512, 0.5363], ["Sc", 0.3649, 0.9056, 0.622], ["O", 0.5758, 0.0441, 0.746], ["O", 0.325, 0.7676, 0.9063], ["O", 0.1985, 0.9064, 0.6405], ["Si", 0.1636, 0.2931, 0.7797], ["Si", 0.4778, 0.0551, 0.8582], ["O", 0.5409, 0.4711, 0.4886], ["Sc", 0.4186, 0.6214, 0.8943], ["O", 0.3496, 0.0075, 0.7565], ["O", 0.3654, 0.361, 0.8742], ["N", 0.2868, 0.7811, 0.4885], ["O", 0.6084, 0.4875, 0.6327], ["N", 0.0862, 0.8569, 0.5595], ["O", 0.1181, 0.3518, 0.8891], ["O", 0.5408, 0.7152, 0.9524], ["O", 0.3768, 0.3481, 0.4445], ["O", 0.8665, 0.4693, 0.6118], ["O", 0.9044, 0.2609, 0.7452], ["Sc", 0.4909, 0.6721, 0.7901], ["Si", 0.323, 0.9029, 0.9254], ["O", 0.8806, 0.6885, 0.5304], ["O", 0.5335, 0.3231, 0.8155], ["Si", 0.4811, 0.9584, 0.7697], ["O", 0.4976, 0.8202, 0.7607], ["O", 0.9222, 0.8532, 0.6923], ["O", 0.3661, 0.0719, 0.5996], ["O", 0.7077, 0.3854, 0.7267], ["O", 0.7449, 0.6269, 0.6662], ["O", 0.0917, 0.3936, 0.808], ["O", 0.5788, 0.5483, 0.9037], ["O", 0.9633, 0.1374, 0.9438], ["N", 0.856, 0.8766, 0.4577], ["O", 0.9835, 0.0687, 0.8652], ["Sc", 0.3191, 0.3329, 0.6934], ["Sc", 0.8454, 0.4067, 0.5286], ["Si", 0.3539, 0.13, 0.5508], ["N", 0.2776, 0.0155, 0.5257], ["Si", 0.3128, 0.1938, 0.6227], ["Si", 0.4508, 0.511, 0.524], ["O", 0.8454, 0.625, 0.8458], ["O", 0.2237, 0.1779, 0.6621], ["O", 0.1995, 0.672, 0.7715], ["N", 0.4274, 0.2646, 0.6439], ["Sc", 0.2557, 0.3745, 0.9284], ["N", 0.7469, 0.2492, 0.514], ["Sc", 0.9463, 0.1271, 0.8027], ["N", 0.0352, 0.0515, 0.6855], ["O", 0.6948, 0.2669, 0.6173], ["O", 0.1743, 0.9171, 0.9184], ["Si", 0.7721, 0.1678, 0.6431]]}, "definitions": "The barrier for holes is the channel's valence edge less the insulator's, and that for electrons is the insulator's conduction edge less the channel's. By our own rule, the glass's valence edge passes over one filled level for every 20 anions, which in oxides usually puts it 0.2 to 0.7 eV under the highest, and with nitrogen can put it further. Its conduction edge passes over up to as many empty levels that are spread over fewer than ten atoms.", "run_times": ["r²SCAN and HSE06 on the channel's crystal in our DFT code (8 atoms): 41 s on 16 vCPUs (AMD EPYC).", "melt, quench and vibrations of the glass with PET-MAD, 6 runs (116 atoms): 2,148 to 4,333 s each on 4 vCPUs (AMD EPYC).", "r²SCAN relaxation of the glass in our DFT code, 6 runs (116 atoms): 137 to 401 s each on 16 vCPUs (AMD EPYC, Intel Xeon).", "levels of the glass in our DFT code, once with HSE06 and twice with dielectric-dependent PBE0, 6 runs (116 atoms): 233 to 393 s each on 16 vCPUs (AMD EPYC, Intel Xeon).", "melt and quench of the insulator on the channel with PET-MAD, 10 runs (245 atoms): 622 to 1,292 s each on 16 vCPUs (AMD EPYC, Intel Xeon).", "r²SCAN relaxation of the stack in our DFT code, 10 runs (245 atoms): 180 to 632 s each on 16 vCPUs (AMD EPYC, Intel Xeon)."]}